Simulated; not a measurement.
{"formula": "FeIn2Se4", "space_group": "I-42m", "property": "lattice thermal conductivity", "of": {"temperature_K": 300}, "method": {"name": "the phonons' Boltzmann equation with three-phonon, four-phonon and isotope scattering but none by spins, and wave-like tunnelling between branches, on forces from r²SCAN+rVV10", "program": "The DFT code, phono3py 4.13 and FourPhonon 1.3, with our own scripts for the force constants", "known_error": "In our test of r²SCAN near 300 K on 44 crystals that are bonded in three dimensions, it lay typically 13% above single crystals' measured values and 50% above polycrystals', and one in ten was off by a factor of 2. None of those was a metal or a magnet, or held hydrogen."}, "notes": ["The crystal is taken as perfectly ordered, and any mixing of its elements on one kind of site, as in a solid solution, would usually lower the conductivity, and greatly if their masses differ widely.", "The conductivity is a mean over directions, for the perfect lattice as it is at 0 K, whether or not that survives to this temperature.", "The force constants were fitted to the forces in 72 randomly displaced supercells, with Born charges found by perturbation theory with PBEsol+U, on the crystal as relaxed in that, with a U of 3.5 eV on Fe.", "The strongest bonds set the cubic forces' share, which says little of a loosely held atom.", "The carriers' medians are weighted by the heat that each mode carries, and that of the free path needn't be the product of the other two. These medians follow whichever modes still carry the heat, so more scattering can raise them.", "Branches are counted from the lowest at each wavevector.", "The phonons' mesh has 1,694 wavevectors, and a listed mode's share of the heat is that of all its equivalent wavevectors together. The modes nearest Γ also stand for the longer waves that the mesh misses, so their shares, and those of the lowest frequencies, depend on the mesh.", "Tunnelling between branches is in the conductivity, and is left out of the shares of the heat and of the medians.", "The grains' walls are taken to scatter every phonon. The values by axis within one grain include tunnelling.", "The heat capacity and the diffusivity too are the vibrations' alone.", "Wavevectors q are in the reciprocal axes of the conventional cell.", "The remaining notes are on the crystal's structure and ground state.", "Without a U, the gap in r²SCAN+rVV10 of a compound with moments on an open d shell can be several times too narrow.", "r²SCAN+rVV10 can choose the wrong magnetic order, or give one to a crystal that really has none."], "values": {"conductivity_W_per_m_K": 5.3, "conductivity_by_axis_W_per_m_K": {"a": 5.3, "b": 5.3, "c": 5.2}, "isotopically_pure_conductivity_W_per_m_K": 5.4, "conductivity_in_100_nm_grains_W_per_m_K": 3.0, "conductivity_by_axis_within_one_100_nm_grain_W_per_m_K": {"a": 3.1, "b": 3.1, "c": 2.8}, "frequency_below_which_heat_is_carried_in_100_nm_grains_cm-1": {"50%": 42, "90%": 72}, "percent_of_heat_by_the_lowest_three_branches_in_100_nm_grains": 76, "lattice_thermal_diffusivity_mm2_per_s": 3.6, "isochoric_heat_capacity_MJ_per_m3_K": 1.45, "heat_carriers": {"median_free_path_nm": 70, "median_speed_km_per_s": 1.7, "median_lifetime_ps": 36, "percent_of_heat_capacity_that_carries_half_the_heat": 1.6}, "frequency_below_which_heat_is_carried_cm-1": {"50%": 35, "90%": 63}, "percent_of_heat_by_frequency_cm-1": {"0 to 10": 5, "10 to 20": 18, "20 to 30": 15, "30 to 40": 22, "40 to 50": 19, "50 to 60": 9, "60 to 70": 4, "70 to 80": 2, "over 80": 4}, "percent_of_heat_by_branch": {"1": 29, "2": 31, "3": 26, "4": 4, "5": 2, "6": 3, "7 to 21": 6}, "modes_that_carry_the_most_heat": [{"branch": 3, "at": "q = (1/11, 0, 0)", "equivalent_wavevectors": 4, "frequency_cm-1": 16, "speed_km_per_s": 3.0, "lifetime_ps": 150, "percent_of_heat": 2.6}, {"branch": 3, "at": "q = (1/11, 0, 1/7)", "equivalent_wavevectors": 8, "frequency_cm-1": 23, "speed_km_per_s": 3.3, "lifetime_ps": 63, "percent_of_heat": 2.2}, {"branch": 1, "at": "q = (1/11, 0, 0)", "equivalent_wavevectors": 4, "frequency_cm-1": 11, "speed_km_per_s": 2.1, "lifetime_ps": 230, "percent_of_heat": 2.1}, {"branch": 1, "at": "q = (1/11, 0, 1/7)", "equivalent_wavevectors": 8, "frequency_cm-1": 10, "speed_km_per_s": 1.6, "lifetime_ps": 250, "percent_of_heat": 2.0}, {"branch": 2, "at": "q = (1/11, 0, 0)", "equivalent_wavevectors": 4, "frequency_cm-1": 12, "speed_km_per_s": 2.2, "lifetime_ps": 190, "percent_of_heat": 1.9}, {"branch": 2, "at": "q = (1/11, 0, 1/7)", "equivalent_wavevectors": 8, "frequency_cm-1": 16, "speed_km_per_s": 2.3, "lifetime_ps": 98, "percent_of_heat": 1.7}, {"branch": 2, "at": "q = (1/11, 1/11, 1/7)", "equivalent_wavevectors": 8, "frequency_cm-1": 15, "speed_km_per_s": 2.0, "lifetime_ps": 130, "percent_of_heat": 1.6}, {"branch": 3, "at": "q = (0, 0, 1/7)", "equivalent_wavevectors": 2, "frequency_cm-1": 13, "speed_km_per_s": 3.0, "lifetime_ps": 220, "percent_of_heat": 1.4}], "heat_capacity_weighted_anharmonic_linewidth_percent_of_frequency": 1.1, "cubic_forces_at_classical_thermal_displacements_percent_of_harmonic": 21, "four_phonon_percent_of_heat_carrying_phonons_scattering": 14, "tunnelling_percent_of_conductivity": 1}, "structure": {"cell": {"a": 5.763, "c": 11.462}, "sites": [["Fe", "2a", 0, 0, 0], ["In", "4d", 0, 0.5, 0.25], ["Se", "8i", 0.242, 0.242, 0.3909]], "relaxed_in": "r²SCAN+rVV10", "starting_structure": "a calculated one from the Alexandria database"}, "ground_state": {"method": "r²SCAN+rVV10", "program": "dft", "energy_above_hull_meV_per_atom": 14, "magnetic_order": "antiferromagnetic"}, "notes_on_the_results": {"notes": ["The forces are those of the antiferromagnetic state that was calculated, at 0 K. Its spins then have less symmetry than the crystal, so the fit averages the force constants over their domains, and misses the harmonic forces by 0.9%. Heat that the spins carry is left out, and so is their scattering of phonons. That scattering would lower the lattice's part, above all where the spins are disordered. In our test at 300 K, MnF₂, MnO and MnTe, and NiO and Fe₂O₃ with a U, came out at 0.7 to 1.4 times their measured conductivities, but Cr₂O₃ at 3.4 times.", "The conductivity would be 17% higher without four-phonon scattering, and 2% lower in the relaxation-time approximation.", "Our own correction for the longest sound waves, which phono3py's mesh samples poorly, gives 9% of the conductivity.", "By the fitted force constants, the lowest optical mode at Γ is 59 cm⁻¹, moving the atoms mostly perpendicular to c, with 59% of its kinetic energy on Se, 28% on In and 14% on Fe; and the lowest mode of the waves that double the cell, at q = (1/2, 1/2, 0), is 35 cm⁻¹, with 48% of its kinetic energy on Se, 37% on In and 15% on Fe. Under 40 cm⁻¹ the fit can be off by tens of cm⁻¹, and can hide a weak instability. A mode can be low because its atoms are heavy, so these shares needn't show which atom is held most loosely.", "A separate calculation of its harmonic spectrum, by frozen waves, found no imaginary mode at its own wavevectors."]}, "run_times": {"this_property": ["Drawing of randomly displaced supercells: 1 s on 4 vCPUs (AMD EPYC).", "r²SCAN+rVV10 single point, 76 runs (spin-polarised): from 60 s (42 atoms, 16 k-points) to 4.5 min (70 atoms, 40 k-points) on 16 vCPUs, summing to 2.7 h.", "PBEsol+U single point, 4 runs (14 atoms, spin-polarised): from 15 s (25 k-points, light settings) to 23 s (30 k-points) on 4 vCPUs (AMD EPYC), summing to 82 s.", "PBEsol+U single point, 2 runs (14 atoms, spin-polarised): 19 s (120 k-points) and 29 s (192 k-points) on 16 vCPUs (AMD EPYC).", "PBEsol+U search for the lowest filling of the orbitals, 2 runs (14 atoms, 15 k-points, spin-polarised, light settings): 28 to 60 s each on 4 vCPUs (AMD EPYC).", "PBEsol+U relaxation (14 atoms, 64 k-points, spin-polarised, 5 steps): 25 s on 16 vCPUs (AMD EPYC).", "PBEsol+U single point with band energies, 3 runs (14 atoms, 120 k-points, spin-polarised): from 29 s (bands at 17 k-points) to 64 s (bands at 140 k-points) on 16 vCPUs (AMD EPYC), summing to 2.3 min.", "PBEsol+U DFPT permittivity and Born charges with their ground state (14 atoms, 64 k-points, 256-point k-mesh for the density and further k-points of its own for the field's response, spin-polarised): 8.0 min on 32 vCPUs (Intel Xeon).", "phono3py and FourPhonon, phonon Boltzmann transport with three-phonon scattering and randomly sampled four-phonon processes, after a fit of force constants to given forces (7 atoms, 1,694 three-phonon q-points): 4.9 min on 16 vCPUs (AMD EPYC).", "Together these used 50 vCPU-hours."]}}